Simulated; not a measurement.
{"formula": "HgZn(SeCN)4", "space_group": "I-4", "property": "effective masses", "method": {"name": "r²SCAN without spin–orbit coupling or phonons, as the bare bands' conductivity masses, averaged over each edge's carriers at 300 K", "program": "The DFT code and BoltzTraP2 26.3.1", "known_error": "We have no test on bands as narrow as its holes', whose masses depend strongly on the functional, and whose real carriers often hop as small polarons, while in our tests the electrons' masses of 12 semiconductors were 8% off HSE06's."}, "notes": ["A carrier's mass is the harmonic mean over directions.", "The distance to the next band is the least at one k-point, among the states within 0.1 eV of the edge.", "Spin–orbit coupling on its heavy atoms can change the masses markedly.", "Coordinates of k are in the reciprocal axes of the conventional cell.", "The remaining notes are on the crystal's structure and ground state.", "The gap in r²SCAN is typically 20 to 30% too narrow, by our tests."], "values": {"electron_mass_mₑ": 1.7, "electron_masses_by_direction_mₑ": {"in the ab plane": 1.8, "along c": 1.6}, "electron_density_of_states_mass_mₑ": 1.6, "effective_density_of_conduction_states_at_300_K_per_cm3": 5e+19, "conduction_bottom_at": "Γ", "distance_to_the_next_conduction_band_eV": 1.57, "hole_mass_mₑ": 4.8, "hole_masses_by_direction_mₑ": {"in the ab plane": 9.3, "along c": 2.4}, "hole_density_of_states_mass_mₑ": 8.7, "effective_density_of_valence_states_at_300_K_per_cm3": 6.4e+20, "valence_top_at": "zone-boundary point k = (0.5, 0, 0.5)", "distance_to_the_next_valence_band_eV": 0.05}, "structure": {"cell": {"a": 11.3, "c": 4.882}, "sites": [["Hg", "2a", 0, 0, 0], ["Zn", "2c", 0, 0.5, 0.25], ["C", "8g", 0.0693, 0.2839, 0.8912], ["N", "8g", 0.0414, 0.3653, 0.0213], ["Se", "8g", 0.1152, 0.1601, 0.6865]], "relaxed_in": "r²SCAN", "starting_structure": "a measured one from the Crystallography Open Database"}, "ground_state": {"method": "r²SCAN", "program": "dft", "energy_above_hull_meV_per_atom": 345, "magnetic_order": "none"}, "run_times": {"this_property": ["r²SCAN single point with band energies (14 atoms, 45 k-points, bands at 28 k-points): 20 s on 4 vCPUs (AMD EPYC).", "r²SCAN single point with band energies, 4 runs (14 atoms, 45 k-points): from 20 s (bands at 188 k-points) to 32 s (bands at 320 k-points) on 16 vCPUs (AMD EPYC), summing to 1.7 min.", "BoltzTraP2, band interpolation and Boltzmann transport (14 atoms, 5 bands, 364 irreducible k-points): 5 s on 4 vCPUs (AMD EPYC).", "Together these used 29 vCPU-minutes."]}}